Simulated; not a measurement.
{"what": "the Si 2p and O 1s XPS lines at a defect", "defect": "a vacancy of O", "place": "0.9 Å into the amorphous SiO₂ from interface 4, the lower (001) face of Si under SiO₂", "stack": "HfO₂/SiO₂ on Si(001)", "series": ["XPS lines: the O vacancy in a stack of HfO₂/SiO₂ on Si(001), by its depth at interface 4, the lower (001) face of Si under SiO₂"], "model": "The clean cell has 289 atoms and is 10.9 × 10.9 Å in the plane. It repeats 16 Å of Si, 6 Å of amorphous SiO₂, 10 Å of amorphous HfO₂ and 6 Å of amorphous SiO₂, with no vacuum. The cell is a periodic stack of 16 Å of Si(001), at its own r²SCAN lattice in the plane, and 10 Å of amorphous HfO₂, of about 9.5 g/cm³, with 6 Å of amorphous SiO₂ between them on each side. The channel's two faces have 24 Si–O and 4 Si–H bonds, and 2 Si–Si between their own atoms. The film has just enough oxygen to close every shell. The learned potentials NEP89 and PET-MAD melted the film and cooled it over about 160 ps, with restraints that kept the faces' chosen bonds, the layers and a small dipole, and kept it from crystallising. It was chosen from several such quenches for a clean gap and a weak field in the channel, in r²SCAN. r²SCAN made and undid 24 defects in it, to let it settle, and relaxed its atoms and its period. A real interface has many local structures, and this is only one model.", "method": "XPS binding energies by ΔSCF in VASP 6.6.1, with plane waves to 420 eV and PAW potentials, in the screened hybrid HSE06, the meta-GGA r²SCAN and the GGA PBEsol, each self-consistent. A binding energy is the total energy with one core electron taken from one atom, less the ground state's, with the atoms held. The valence electrons relax about the hole. The hole is spherical and has no spin, and the other core electrons are frozen, so there are no multiplets, spin–orbit splittings, satellites or widths. The structures were relaxed beforehand in our DFT code's HSE06. The runs have the one k-point (¼, ¼, ¼). The electron leaves the cell, and the hole's periodic images are removed by this study's own solution of Komsa and Pasquarello's model, with the layers' calculated optical permittivities. That leaves a lone hole at its nearest interface, with the thick layer on each side going on for ever, and with any layer of under 8.5 Å between them as it is. No layer has free carriers. The defect has the lowest form that a search found near its site, from starts that were built by rule or proposed by learned potentials. It's named as it was built, and its bonds show what it became. Only a few of the added and near atoms have a hole. Most near ones were picked for a bond to an added atom or for the largest change of their potential in our DFT code, so they aren't typical. Each charge has the spin that a search for lower electronic states found in our DFT code, and keeps it with the hole. Of the charges that stayed at the defect, those given are up to three that HSE06 has lowest as the Fermi level crosses the gap of Si, with the one at its top, and the neutral one of a bare O vacancy. None under −4 was tried, and those over +4 only for some impurities and added protons. The defect's own images are removed by that model too, with static permittivities, and its cell is lined up with the clean stack at the far atoms. The PAW files are H, Hf_sv_GW, O and Si_GW. VASP's warning from BRMIX comes once, as a charged cell's run starts from neutral atoms' densities, and is harmless there. Where mixing didn't settle, a run went on by direct minimisation, and any error from FEXCP is that first try's.", "known_errors": "Against measurements, this study's HSE06 values (r²SCAN's at metals) were off on average by 0.32 eV (28.4%) in 55 shifts of atoms at interfaces or defects (with the right sign in 50 of the 51 of 0.3 eV or more), 0.33 eV (12.1%) in 16 shifts between layers (with the right sign in 16 of the 16 of 0.3 eV or more) and 0.42 eV (42% of a typical shift of 1 eV) in 38 lines counted from another element's or from a metal's Fermi level. Our marks are 25% with nine right signs in ten for each of the first two groups, and 0.5 eV for the third. By those, the first misses. Without GeO₂'s values, whose miss led us to change Ge's PAW file, the first group was 0.29 eV (26.6%) off, and the first misses. 49 more measured values have no calculated one. A measured peak's assignment to a bonding is itself often inferred, and some were measured on another shell, as Ga's and Ge's 3d. Of the shifts in the first two groups, Si's 36 were 0.20 eV (10.8%) off; O's 12 were 0.50 eV (32.1%) off. As a test of the frozen core, HSE06's shifts between gas molecules were set against all-electron ΔSCF in PySCF: Si 2p was, on average over 5 shifts, 0.26 eV (12%) too large; O 1s was, on average over 15 shifts, 0.02 eV (1%) off. In r²SCAN, a cell of twice the area moved six shifts in three clean stacks by up to 0.04 eV (4% of a shift of 1 eV), and a 4 × 4 mesh of k-points by up to 0.01. A shift between two layers includes this model's interface dipole. Its error can only be judged from the band offsets, which have the functional's own error too. In our DFT code's HSE06 its barrier for holes from Si into amorphous SiO₂, as a mean over its interfaces, is 0.61 eV (14%) under the median of 4 laboratories' measurements. In our DFT code's HSE06 its barrier for holes from amorphous HfO₂ into amorphous SiO₂, as a mean over its interfaces, is 0.54 eV (53%) under the median of 2 laboratories' measurements. Over this study's defects the size checks average 0.02, 0.03 and 0.07 eV at charges 0, ±1 and ±2 (about 9, 3 and 6% of the initial-state changes), though far-reaching forms have none. At ±3 and ±4, where few have one, the correction for the defect's images averages 0.4 eV (25%). No higher charge has one, so those are the least sure. ", "notes": ["A hole and its periodic images can pull an empty level under the filled ones, and the lowest state then has electrons in that level, which sudden photoemission need not put there. Where that happened or was likely, or the run didn't settle, the value is instead that of the state which direct minimisation reaches from the ground state's orbitals, with no empty bands, of which VASP warns. That is so in PBEsol for O212 in the clean stack and O142 in the clean stack, and in r²SCAN and PBEsol for O247 in the clean stack."], "conventions": "A shift is positive where the binding energy is higher, and counts from a layer's mean line in the clean stack: Si 2p from that of the Si and O 1s from that of the amorphous SiO₂ between interfaces 1 and 2. A mean line is that of the layer's regular inner atoms, with their mean initial state and the mean screening of up to three of them. A shift's initial-state part is that of the core's Kohn–Sham level in the ground state, and its final-state part is the rest, which comes from how the hole is screened. Each binding energy is calculated as a difference from the same line in a gas, and put on an absolute scale by the measured Si 2p at 107.3 eV in SiH₄ (as given in Ozaki, arXiv:1607.05544, 2016) and O 1s at 539.9 eV in H₂O (as given in Huang, J. Chem. Theory Comput., 20, 7990, 2024). A shift uses no measured value. The valence edge of Si is its bulk's, at the layer's middle in the clean stack, in each functional's own bands, and a crystal's includes spin–orbit coupling. Its distance from this cell's last filled level is our DFT code's, with r²SCAN's for PBEsol. A measurement from the Fermi level is higher by that level's height over the edge. An IAO charge is an atom's charge in our DFT code's intrinsic atomic orbitals, in HSE06, without the hole. Atoms keep their numbers in the clean stack. A depth counts from the plane that divides two layers, which an interface's own atoms can lie on either side of. Interface 1 is the upper (001) face of Si under SiO₂. Interface 2 is the first interface of SiO₂ with HfO₂. Interface 3 is the second interface of SiO₂ with HfO₂. Interface 4 is the lower (001) face of Si under SiO₂. Added atoms follow the last. A change is an atom's binding energy with the defect, less its own in the clean stack. Places in Å count from the defect's centre, with z across the layers. A size check is what a cell of twice the area, relaxed again, would add to a line's initial-state part, going by the potential at that atom in our DFT code's HSE06. The values don't include it.", "mean_lines_of_the_clean_stack": [{"line": "Si 2p", "layer": "Si", "inner_atoms": 64, "of_which_a_hole_counts_in_the_mean": 1, "shift_eV": "the zero", "Si 2p binding energy from the valence edge of Si, eV": {"HSE06": 99.13, "r²SCAN": 99.28, "PBEsol": 99.59}, "standard_deviation_of_their_initial_state_shifts_in_PBEsol_eV": 0.07, "slope_of_the_layer's_initial_state_shifts_along_z_in_PBEsol_eV_per_nm": 0.03, "part of the line that is screening by the other layers, in the continuum model, eV": 0.02}, {"line": "Si 2p", "layer": "amorphous SiO₂ between interfaces 1 and 2", "inner_atoms": 9, "of_which_a_hole_counts_in_the_mean": 3, "shift_eV": {"HSE06": 3.74, "r²SCAN": 3.83, "PBEsol": 3.45}, "Si 2p binding energy from the valence edge of Si, eV": {"HSE06": 102.87, "r²SCAN": 103.11, "PBEsol": 103.04}, "standard_deviation_of_their_initial_state_shifts_in_PBEsol_eV": 0.21, "slope_of_the_layer's_initial_state_shifts_along_z_in_PBEsol_eV_per_nm": -0.34, "part of the line that is screening by the other layers, in the continuum model, eV": -0.54}, {"line": "O 1s", "layer": "amorphous SiO₂ between interfaces 1 and 2", "inner_atoms": 14, "of_which_a_hole_counts_in_the_mean": 3, "shift_eV": "the zero", "O 1s binding energy from the valence edge of Si, eV": {"HSE06": 531.96, "r²SCAN": 532.28, "PBEsol": 532.44}, "standard_deviation_of_their_initial_state_shifts_in_PBEsol_eV": 0.16, "slope_of_the_layer's_initial_state_shifts_along_z_in_PBEsol_eV_per_nm": -0.34, "part of the line that is screening by the other layers, in the continuum model, eV": -0.54}, {"line": "O 1s", "layer": "amorphous HfO₂", "inner_atoms": 27, "of_which_a_hole_counts_in_the_mean": 3, "shift_eV": {"HSE06": -1.33, "r²SCAN": -1.4, "PBEsol": -1.32}, "O 1s binding energy from the valence edge of Si, eV": {"HSE06": 530.63, "r²SCAN": 530.88, "PBEsol": 531.12}, "standard_deviation_of_their_initial_state_shifts_in_PBEsol_eV": 0.23, "slope_of_the_layer's_initial_state_shifts_along_z_in_PBEsol_eV_per_nm": 0.02, "part of the line that is screening by the other layers, in the continuum model, eV": 0.01}, {"line": "Si 2p", "layer": "amorphous SiO₂ between interfaces 3 and 4", "inner_atoms": 8, "of_which_a_hole_counts_in_the_mean": 3, "shift_eV": {"HSE06": 3.92, "r²SCAN": 4.01, "PBEsol": 3.61}, "Si 2p binding energy from the valence edge of Si, eV": {"HSE06": 103.06, "r²SCAN": 103.29, "PBEsol": 103.2}, "standard_deviation_of_their_initial_state_shifts_in_PBEsol_eV": 0.54, "slope_of_the_layer's_initial_state_shifts_along_z_in_PBEsol_eV_per_nm": -0.11, "part of the line that is screening by the other layers, in the continuum model, eV": -0.56}, {"line": "O 1s", "layer": "amorphous SiO₂ between interfaces 3 and 4", "inner_atoms": 16, "of_which_a_hole_counts_in_the_mean": 3, "shift_eV": {"HSE06": 0.06, "r²SCAN": 0.05, "PBEsol": 0.03}, "O 1s binding energy from the valence edge of Si, eV": {"HSE06": 532.02, "r²SCAN": 532.33, "PBEsol": 532.47}, "standard_deviation_of_their_initial_state_shifts_in_PBEsol_eV": 0.33, "slope_of_the_layer's_initial_state_shifts_along_z_in_PBEsol_eV_per_nm": -0.11, "part of the line that is screening by the other layers, in the continuum model, eV": -0.53}], "the_same_atoms_in_the_clean_stack": [{"atom": "Si7", "place": "0.6 Å into the Si from interface 4", "bonds_angstrom": {"O108": 1.622, "O117": 1.634, "Si16": 2.332, "Si15": 2.346}, "iao_charge": 1.07, "Si 2p shift, eV": {"HSE06": 1.62, "r²SCAN": 1.67, "PBEsol": 1.47}, "parts_of_PBEsol's_shift_eV": {"initial_state": 0.77, "final_state": 0.7}}, {"atom": "Si257", "place": "2.4 Å into the amorphous SiO₂ from interface 4", "bonds_angstrom": {"O177": 1.618, "O117": 1.623, "O223": 1.631, "O213": 1.635}, "iao_charge": 1.83, "Si 2p shift, eV": {"HSE06": 3.88, "r²SCAN": 3.97, "PBEsol": 3.57}, "parts_of_PBEsol's_shift_eV": {"initial_state": 1.61, "final_state": 1.96}}, {"atom": "O108", "place": "0.3 Å into the Si from interface 4", "bonds_angstrom": {"Si7": 1.622, "Si8": 1.624}, "bond_angles_degrees": [168], "iao_charge": -0.92, "O 1s shift, eV": {"HSE06": -1.15, "r²SCAN": -1.13, "PBEsol": -1.1}, "parts_of_PBEsol's_shift_eV": {"initial_state": -0.14, "final_state": -0.96}}], "with_the_defect": [{"charge": "0", "net_spin_moment_mu_B": 0, "Fermi levels at which our DFT code's HSE06 has it lowest of the charges that stayed at the defect, in eV over the valence edge of Si where that layer comes nearest, in a gap of 1.13 eV": [0.0, 1.13], "place": "0.9 Å into the amorphous SiO₂ from interface 4", "new_bonds_angstrom": {"Si7–Si257": 2.47}, "atoms_with_a_hole": [{"atom": "Si7", "which": "1.3 Å from the defect's centre", "place": "0.2 Å into the Si from interface 4", "bonds_angstrom": {"O108": 1.639, "Si16": 2.381, "Si15": 2.41, "Si257": 2.472}, "iao_charge": 0.48, "Si 2p shift, eV": {"HSE06": 1.15, "r²SCAN": 1.15, "PBEsol": 1.04}, "parts_of_PBEsol's_shift_eV": {"initial_state": 0.68, "final_state": 0.36}, "change_eV": {"HSE06": -0.48, "r²SCAN": -0.52, "PBEsol": -0.43}, "parts_of_PBEsol's_change_eV": {"initial_state": -0.1, "final_state": -0.33}, "size_check_eV": 0.01}, {"atom": "Si257", "which": "1.4 Å from the defect's centre", "place": "2.2 Å into the amorphous SiO₂ from interface 4", "bonds_angstrom": {"O177": 1.631, "O213": 1.65, "O223": 1.653, "Si7": 2.472}, "iao_charge": 1.46, "Si 2p shift, eV": {"HSE06": 3.0, "r²SCAN": 3.05, "PBEsol": 2.73}, "parts_of_PBEsol's_shift_eV": {"initial_state": 1.57, "final_state": 1.16}, "change_eV": {"HSE06": -0.88, "r²SCAN": -0.93, "PBEsol": -0.84}, "parts_of_PBEsol's_change_eV": {"initial_state": -0.04, "final_state": -0.8}, "size_check_eV": 0.0}, {"atom": "O108", "which": "2.6 Å from the defect's centre", "place": "0.2 Å into the Si from interface 4", "bonds_angstrom": {"Si8": 1.62, "Si7": 1.639}, "bond_angles_degrees": [177], "iao_charge": -0.92, "O 1s shift, eV": {"HSE06": -1.32, "r²SCAN": -1.3, "PBEsol": -1.25}, "parts_of_PBEsol's_shift_eV": {"initial_state": -0.18, "final_state": -1.07}, "change_eV": {"HSE06": -0.17, "r²SCAN": -0.17, "PBEsol": -0.15}, "parts_of_PBEsol's_change_eV": {"initial_state": -0.04, "final_state": -0.11}, "size_check_eV": 0.01}], "near_atoms_angstrom": {"Si7": [0.43, 0.55, 1.14], "Si257": [0.63, 0.13, -1.29], "O223": [-0.72, -0.09, -2.23], "O213": [1.72, -1.08, -1.53], "O108": [1.57, 1.73, 1.14], "O177": [1.42, 1.49, -1.7], "Si16": [1.47, -1.0, 2.61], "Si15": [-1.12, 1.74, 2.55], "O112": [-2.42, -2.21, -0.33], "H116": [2.9, -2.49, 0.24], "Si131": [2.11, -2.52, -2.16], "Si2": [-2.76, -2.55, 1.27], "Si154": [2.91, 2.16, -1.6], "Si198": [-1.44, -0.01, -3.71], "O161": [0.93, -3.49, -1.68], "Si6": [2.4, -2.86, 1.57], "Si8": [2.7, 2.89, 1.21]}, "PBEsol's initial-state changes of the near atoms' lines, with no hole, eV": {"Si7 2p": -0.1, "Si257 2p": -0.04, "O223 1s": 0.11, "O213 1s": 0.06, "O108 1s": -0.04, "O177 1s": 0.03, "Si16 2p": 0.15, "Si15 2p": 0.21, "O112 1s": 0.05, "Si131 2p": 0.03, "Si2 2p": -0.04, "Si154 2p": -0.04, "Si198 2p": 0.04, "O161 1s": -0.01, "Si6 2p": -0.08, "Si8 2p": -0.08}}], "agreement_of_the_functionals_on_the_changes": {"margin": 0.1, "all methods": {"on_each_atom's_sign": {"agree": 3, "disagree": 0}, "on_each_pair's_order": {"agree": 3, "disagree": 0}}, "r²SCAN against HSE06": {"on_each_atom's_sign": {"agree": 3, "disagree": 0}, "on_each_pair's_order": {"agree": 3, "disagree": 0}, "mean_difference": -0.03, "mean_absolute_difference_as_percent_of_the_mean_size": 5.9, "mean_absolute_difference_in_changes_between_atoms_as_percent_of_their_mean_size": 7.0}, "PBEsol against HSE06": {"on_each_atom's_sign": {"agree": 3, "disagree": 0}, "on_each_pair's_order": {"agree": 3, "disagree": 0}, "mean_difference": 0.0367, "mean_absolute_difference_as_percent_of_the_mean_size": 7.2, "mean_absolute_difference_in_changes_between_atoms_as_percent_of_their_mean_size": 4.2}}, "median minutes for one hole on 32 CPUs, with each functional starting from the last one's orbitals": {"PBEsol": 8.6, "r²SCAN": 9.6, "HSE06": 66.5}, "run_times": ["single points of the ground state in VASP, in PBEsol, then r²SCAN, then HSE06, 2 runs (288 to 289 atoms): 4,822 to 5,355 s each on 32 vCPUs (AMD EPYC).", "single points with a core hole in VASP, in PBEsol, then r²SCAN, then HSE06, 21 runs (288 to 289 atoms): 3,724 to 15,198 s each on 32 vCPUs (AMD EPYC, Intel Xeon).", "single points with a core hole and no empty bands in VASP, from PBEsol's ground state, in PBEsol, 2 runs (289 atoms): 445 to 463 s each on 32 vCPUs (AMD EPYC).", "single points with a core hole and no empty bands in VASP, from PBEsol's ground state, in PBEsol, then r²SCAN (289 atoms): 1,082 s on 32 vCPUs (AMD EPYC)."]}